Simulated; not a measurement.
{"formula": "ZrIrIn", "space_group": "Pnma", "property": "relaxed structure and formation energy", "method": {"name": "r²SCAN", "program": "dft", "known_error": "On alloys and other crystals with few anions or none in our tests, it missed measured formation enthalpies by 0.05 eV per atom and volumes by 1.5% on average. Its competing phases and elements may have used any of our builds. Put on one zero, their energies agreed within 0.13 meV per atom in nine of ten, but about one magnetic run in fifty ended in another state."}, "notes": ["A learned potential took the relaxation's first steps, and DFT finished it. No distortion of lower symmetry was looked for, except any that an order of spins or orbitals brings, so the crystal may be unstable against one.", "The values with spin–orbit coupling rest on a further run, with no atom moved. All the others leave it out.", "The hull is built from a list of measured and predicted phases of these elements, in the same method. Most of those were relaxed by a learned potential and then loosely by DFT, which in a few left the potential's cell as it was.", "In our tests the cohesive energies of 22 transition metals missed by 0.4 eV per atom on average, and a compound carries its elements' errors in proportion.", "The states at the Fermi level are averaged over about 0.1 eV.", "The formation energy is relative to ω-Zr (lower in r²SCAN than its usual form), fcc Ir and tetragonal In."], "caution": "Some of these results are doubtful; see the notes after them.", "values": {"formation_energy_eV_per_atom": -0.708, "energy_above_hull_meV_per_atom": 24, "cohesive_energy_eV_per_atom": 5.78, "band_gap_eV": 0.0, "states_at_fermi_level_per_eV_per_atom": 0.48, "unenhanced_sommerfeld_coefficient_mJ_per_K2_per_mol_of_atoms": 1.14, "density_g_per_cm3": 11.19, "volume_Å3_per_atom": 19.7, "magnetic_order": "none", "formation_energy_with_spin_orbit_eV_per_atom": -0.702, "band_gap_with_spin_orbit_eV": 0.0, "states_at_fermi_level_with_spin_orbit_per_eV_per_atom": 0.48, "dimensions_of_bonding": 3, "is_polar": false, "nearest_neighbours_Å": {"Zr–Ir": 2.62, "Ir–In": 2.69}, "neighbours": {"Zr": "5 Ir (1 at 2.62, 2 at 2.77 and 2 at 3.33 Å), 6 In at 3.13 to 3.30 Å and 4 Zr (2 at 3.49 and 2 at 3.59 Å)", "Ir": "5 Zr (1 at 2.62, 2 at 2.77 and 2 at 3.33 Å) and 4 In (1 at 2.69, 2 at 2.76 and 1 at 2.80 Å)", "In": "4 Ir (1 at 2.69, 2 at 2.76 and 1 at 2.80 Å), 2 In at 3.06 Å and 6 Zr at 3.13 to 3.30 Å [distorted cuboctahedron]"}, "lowest_mixture_of_other_formulas": [{"formula": "Zr3Ir2In3", "space_group": "P-62m", "share_of_atoms": 0.667, "formation_energy_eV_per_atom": -0.732, "structure_is_from": "OQMD"}, {"formula": "Ir2ZrIn", "space_group": "I4/mmm", "share_of_atoms": 0.333, "formation_energy_eV_per_atom": -0.729, "structure_is_from": "OQMD"}], "energy_above_that_mixture_meV_per_atom": 24}, "structure": {"cell": {"a": 6.655, "b": 4.407, "c": 8.062}, "sites": [["Zr", "4c", 0.0179, 0.25, 0.1672], ["Ir", "4c", 0.2233, 0.25, 0.8906], ["In", "4c", 0.1399, 0.25, 0.5642]], "relaxed_in": "r²SCAN", "before_relaxation": {"source": "a calculated one from the Alexandria database", "space_group": "Pnma", "cell": {"a": 6.667, "b": 4.421, "c": 8.152}, "sites": [["Zr", "4c", 0.0198, 0.25, 0.1679], ["Ir", "4c", 0.2234, 0.25, 0.8888], ["In", "4c", 0.1418, 0.25, 0.5636]]}}, "notes_on_the_results": {"notes": ["Another structure of this formula, one from OQMD in space group P-62m, lies 20 meV per atom below the crystal. That structure has a formation energy of −0.728 eV per atom and 18.9 Å³ per atom, and is listed with 9 atoms in its primitive cell. On its own mesh of k-points, that structure's gap is zero in r²SCAN.", "No lower state came from starting with parallel or opposed spins."]}, "run_times": {"relaxation_and_ground_state": ["The learned potential PET-MAD, first guess at the structure, which DFT may not use (12 atoms): 14 s on 4 vCPUs (AMD EPYC).", "r²SCAN single point, 7 runs (12 atoms): from 16 s (144 k-points, light settings) to 60 s (144 k-points, spin-polarised, light settings) on 4 vCPUs (Intel Xeon), summing to 4.3 min.", "r²SCAN single point, 4 runs: from 10 s (12 atoms, 144 k-points, spin-polarised, light settings) to 54 s (24 atoms, 72 k-points, spin-polarised, light settings) on 16 vCPUs, summing to 92 s.", "r²SCAN relaxation (12 atoms, 168 k-points, 6 steps): 15 s on 16 vCPUs (Intel Xeon).", "r²SCAN single point with band energies (12 atoms, 200 k-points, bands at 176 k-points): 24 s on 16 vCPUs (Intel Xeon).", "r²SCAN single point with density of states (12 atoms, 108 k-points, 864-point k-mesh for the density of states): 37 s on 16 vCPUs (Intel Xeon).", "r²SCAN+SOC single point with density of states (12 atoms, 108 k-points, 864-point k-mesh for the density of states): 31 s on 16 vCPUs (AMD EPYC).", "Together these used 71 vCPU-minutes."]}}